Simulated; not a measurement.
{"formula": "La2IrCu2", "space_group": "C2/m", "property": "relaxed structure and formation energy", "method": {"name": "r²SCAN", "program": "our DFT code", "known_error": "On alloys and other crystals with few anions or none in our tests, it missed measured formation enthalpies by 0.05 eV per atom and volumes by 1.5% on average. Its competing phases and elements may have used any of our builds. Put on one zero, their energies agreed within 0.13 meV per atom in nine of ten, but about one magnetic run in fifty ended in another state."}, "notes": ["A learned potential took the relaxation's first steps, and DFT finished it. No distortion of lower symmetry was looked for, except any that an order of spins or orbitals brings, so the crystal may be unstable against one.", "The values with spin–orbit coupling rest on a further run, with no atom moved. All the others leave it out. In our tests on six compounds, our DFT code and VASP differed by 0.01 eV per atom on average in the coupling's effect on the formation energy.", "The hull is built from a list of measured and predicted phases of these elements, in the same method. Most of those were relaxed by a learned potential and then loosely by DFT, which in a few left the potential's cell as it was.", "In our tests the cohesive energies of 22 transition metals missed by 0.4 eV per atom on average, and a compound carries its elements' errors in proportion.", "The states at the Fermi level are averaged over about 0.1 eV.", "A label such as La1 counts that element's sites, in the structure's order.", "The formation energy is relative to double hcp La, fcc Ir and fcc Cu.", "Our list of phases has no other structure of this formula, so none was compared."], "structure": {"cell": {"a": 10.829, "b": 4.092, "c": 11.612, "beta": 117.08}, "sites": [["La", "4i", 0.0663, 0, 0.363], ["La", "4i", 0.2071, 0, 0.1204], ["Ir", "4i", 0.2697, 0, 0.6928], ["Cu", "4i", 0.3804, 0, 0.418], ["Cu", "4i", 0.4925, 0, 0.1077]], "relaxed_in": "r²SCAN", "before_relaxation": {"source": "a calculated one from the Alexandria database", "space_group": "C2/m", "cell": {"a": 10.909, "b": 4.117, "c": 11.596, "beta": 116.96}, "sites": [["La", "4i", 0.0644, 0, 0.3627], ["La", "4i", 0.2059, 0, 0.1202], ["Ir", "4i", 0.2713, 0, 0.6931], ["Cu", "4i", 0.3794, 0, 0.4189], ["Cu", "4i", 0.4891, 0, 0.1083]]}}, "values": {"formation_energy_eV_per_atom": -0.398, "energy_above_hull_meV_per_atom": 49, "cohesive_energy_eV_per_atom": 4.95, "band_gap_eV": 0.0, "states_at_fermi_level_per_eV_per_atom": 0.68, "unenhanced_sommerfeld_coefficient_mJ_per_K2_per_mol_of_atoms": 1.6, "density_g_per_cm3": 8.66, "volume_Å3_per_atom": 22.91, "magnetic_order": "none", "formation_energy_with_spin_orbit_eV_per_atom": -0.388, "band_gap_with_spin_orbit_eV": 0.0, "states_at_fermi_level_with_spin_orbit_per_eV_per_atom": 0.68, "dimensions_of_bonding": 3, "is_polar": false, "nearest_neighbours_Å": {"Cu–Cu": 2.42, "Ir–Cu": 2.56, "La–Ir": 2.91}, "neighbours": {"La1": "4 Ir (2 at 2.97, 1 at 3.39 and 1 at 3.44 Å), 7 Cu at 3.11 to 3.39 Å and 1 La at 3.76 Å", "La2": "2 Ir at 2.91 Å, 6 Cu at 3.05 to 3.27 Å and 3 La (1 at 3.76 and 2 at 3.90 Å)", "Ir": "3 Cu (1 at 2.56 and 2 at 2.57 Å) and 6 La (4 at 2.91 to 2.97 and 2 at 3.39 to 3.44 Å)", "Cu1": "1 Cu at 2.42 Å, 2 Ir at 2.57 Å and 6 La at 3.09 to 3.16 Å", "Cu2": "1 Ir at 2.56 Å, 1 Cu at 2.58 Å (Ir–Cu–Cu 113°) and 7 La at 3.05 to 3.39 Å"}, "lowest_mixture_of_other_formulas": [{"formula": "LaCu5", "space_group": "P6/mmm", "share_of_atoms": 0.48, "formation_energy_eV_per_atom": -0.137, "structure_is_from": "the Materials Project"}, {"formula": "La5Ir3", "space_group": "P4/ncc", "share_of_atoms": 0.427, "formation_energy_eV_per_atom": -0.729, "structure_is_from": "the Materials Project"}, {"formula": "La4Ir3", "space_group": "I-43d", "share_of_atoms": 0.093, "formation_energy_eV_per_atom": -0.76, "structure_is_by_analogy": true}], "energy_above_that_mixture_meV_per_atom": 49}, "notes_on_the_results": {"notes": ["No lower state came from starting with parallel or opposed spins."]}, "run_times": {"relaxation_and_ground_state": ["The learned potential PET-MAD, first guess at the structure, which DFT may not use (10 atoms): 18 s on 4 vCPUs (AMD EPYC).", "Our DFT code, r²SCAN single point, 2 runs (10 atoms): 17 s (180 k-points, light settings) and 33 s (48 k-points, spin-polarised) on 4 vCPUs (AMD EPYC).", "Our DFT code, r²SCAN single point, 9 runs: from 9 s (10 atoms, 180 k-points, spin-polarised, light settings) to 38 s (20 atoms, 90 k-points, spin-polarised, light settings) on 16 vCPUs (AMD EPYC), summing to 3.1 min.", "Our DFT code, r²SCAN relaxation (10 atoms, 200 k-points, 6 steps): 22 s on 16 vCPUs (AMD EPYC).", "Our DFT code, r²SCAN single point with band energies (10 atoms, 240 k-points, bands at 283 k-points): 25 s on 16 vCPUs (AMD EPYC).", "Our DFT code, r²SCAN single point with density of states (10 atoms, 100 k-points, 800-point k-mesh for the density of states): 16 s on 16 vCPUs (AMD EPYC).", "Our DFT code, r²SCAN+SOC single point with density of states (10 atoms, 100 k-points, 800-point k-mesh for the density of states): 76 s on 16 vCPUs (AMD EPYC).", "Together these used 92 vCPU-minutes."]}}